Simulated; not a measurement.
{"material": "amorphous SiO₂/largely crystalline HfO₂ with an oxide layer of 75% V and 25% Dy", "family": "dipole layers between amorphous silica and largely crystalline hafnia", "design": {"dopant": "V", "codopant": "Dy", "share": 25}, "added_cations_1e14_per_cm2": {"Dy": 1.81, "V": 5.44}, "method": "Learned potentials made this structure. NEP89 quenched the two films, and PET-MAD relaxed them, and then, with every mass set to 25 u, melted the middle of the stack at 5000 K, held it at 3200 K for 4.5 ps, cooled it to 1400 K in 9 ps and then to 100 K, and relaxed it. r²SCAN in our DFT code at 500 eV (PAW, Γ point, dipole correction) then relaxed it for up to 12 steps, towards 0.12 eV/Å. Atoms tagged 0 stayed where the potentials put them, and those tagged 2 moved as one body. The undoped stacks' and crystalline oxides' values were calculated beforehand in our DFT code, with the same PAW files. A threshold shift is the vacuum step of a blank, which is the same stack with a layer of HfO₂, less this stack's. The learned potential is poor for open 4f shells, so it melted Y in place of Dy, and only the DFT relaxation tells the two apart. There Dy is trivalent, with its 4f electrons held in the core, so their levels are left out of the gap.", "check_against_measurements": "This method missed its check: for six elements, differences between mean shifts were 0.32 V off, where 0.25 was allowed and predicting no change gives 0.44. That supports a large change's direction, and not its size. The other quantities are unchecked. Measured with Dy alone, in other stacks: about −0.25 V from a 1 nm cap, of which an unknown share reached the interface (Van Elshocht et al., Journal of Vacuum Science and Technology B 27, 209, 2009). No measured shift was compared for V.", "limits": "There is no silicon channel, gate metal or fixed charge, and the layer was put at the interface by hand. The potentials have no explicit long-range electrostatics. PET-MAD's energies favour large dipoles more than r²SCAN's do, so it probably exaggerates differences between layers. The slab's free faces can set its gap. The melt's height is fixed by an assumed volume for each oxide, which the added thickness mostly repeats.", "note": "This is one small glass. Its step scatters from glass to glass by 0.6 to 1.2 V, depending on the layer, so only the mean of many is a prediction. A state's shares are as our DFT code divides it among the atoms, and another division would give other shares.", "caution": "Some of these results are doubtful; see the notes after them.", "zero_of_the_shifts": "The blank only adds HfO₂ to HfO₂, which should shift nothing, yet its vacuum step lies 0.26 ± 0.05 V from that of the stack with no layer, for an unknown cause. So the zero of these shifts is unsure by about that much, and those from the blank were mostly more negative than the measured ones. This layer's mean shift is negative from the blank and positive from the stack with no layer, so the calculation doesn't show which way it moves a threshold.", "threshold_shift_of_all_cells_V": {"mean": -0.246, "standard_error": 0.07, "cells": 124, "mean_from_the_stack_with_no_layer": 0.017}, "r2SCAN": {"vacuum_step_hafnia_less_silica_eV": -1.813, "slab_gap_eV": 0.759, "highest_filled_state_shares": {"O": 0.95, "Si": 0.02, "Hf": 0.0, "V": 0.0, "Dy": 0.03}, "lowest_empty_state_shares": {"O": 0.26, "Si": 0.0, "Hf": 0.02, "V": 0.72, "Dy": 0.0}, "threshold_shift_V": -0.041, "largest_force_left_eV_per_angstrom": 0.098, "dopants": {"Dy": {"effective_coordination_number": 5.0, "oxygen_bond_angstrom": 2.232, "share_of_its_oxygens_on_Si": 0.73, "share_of_its_oxygens_on_Hf": 0.09}, "V": {"effective_coordination_number": 3.84, "oxygen_bond_angstrom": 1.727, "share_of_its_oxygens_on_Si": 0.13, "share_of_its_oxygens_on_Hf": 0.61}}, "Si_O_Si_bridges": 43, "oxygens_on_one_Si": 10, "O_O_bonds": 0}, "structure_from_the_learned_potentials": {"cell_angstrom": [10.5, 10.5, 30.0], "elements": "O O O O O O O O O O Si O O Si O Si O Si Si Si O O Si O Si Si O O O O O O O O O Si Si Si Si O O O O Si Si Si Si O O O O O O Si O Si Si Si O Si Si O O O Si O O O O O O O Hf O O Hf O O O Hf Hf O Hf O Hf Hf Hf Hf O Hf O O Hf O O O Hf Hf Hf O O O O O O O O O O O O Hf Hf O Hf Hf O O O Hf O O Hf O O O O O Hf O O O O O O Hf O O Hf O O O O Hf O O O O O O O V O Dy V O O O O O Dy V V V V O O O O O", "tags": "00000010100110011001011100111000000101111111001101010010101110101011111111121122221111221121212211222221111222121122121111112121212212212211222211111111111111111111111111", "positions_angstrom": [[5.554, 1.892, 6.3], [6.562, 4.452, 5.792], [10.26, 9.547, 7.738], [0.335, 1.472, 8.857], [4.855, 10.169, 7.665], [3.696, 0.195, 5.324], [8.073, 3.755, 9.573], [0.95, 10.071, 5.411], [7.227, 1.57, 16.709], [6.982, 8.707, 7.766], [5.445, 3.518, 6.595], [8.874, 9.198, 13.369], [4.703, 0.863, 11.51], [2.313, 3.588, 6.228], [0.058, 5.784, 8.003], [3.717, 6.678, 9.61], [3.985, 7.251, 11.121], [0.138, 5.9, 6.389], [1.889, 1.726, 8.46], [4.759, 7.279, 12.523], [4.656, 7.613, 8.57], [2.136, 6.844, 9.236], [10.199, 8.57, 14.126], [6.914, 3.736, 11.925], [2.177, 0.62, 5.784], [10.296, 10.442, 9.066], [10.313, 4.484, 12.716], [2.544, 1.02, 12.689], [9.053, 2.364, 11.576], [8.821, 9.131, 5.707], [3.919, 3.954, 6.137], [5.776, 3.847, 8.185], [0.394, 7.495, 6.039], [2.238, 0.575, 7.393], [6.264, 9.827, 5.524], [6.11, 0.332, 10.974], [7.304, 8.705, 6.152], [3.875, 1.92, 12.418], [0.863, 5.829, 9.461], [9.436, 2.659, 20.051], [8.809, 0.106, 9.686], [6.474, 5.672, 10.228], [5.658, 8.616, 12.714], [2.938, 3.743, 10.218], [7.601, 5.665, 6.235], [6.919, 4.729, 8.989], [7.691, 2.791, 10.795], [5.701, 5.967, 12.701], [7.612, 5.646, 7.857], [3.875, 5.02, 9.666], [9.173, 5.46, 5.788], [8.558, 3.002, 14.119], [2.057, 3.175, 7.776], [10.387, 9.056, 6.195], [0.61, 9.873, 10.347], [5.102, 0.3, 6.181], [6.869, 5.368, 11.784], [5.566, 8.991, 8.531], [1.441, 4.406, 10.055], [1.412, 0.785, 13.778], [9.671, 3.011, 13.006], [7.103, 7.134, 5.698], [3.767, 7.282, 13.816], [1.957, 2.213, 5.362], [9.91, 6.012, 12.242], [1.336, 4.87, 5.878], [5.858, 9.559, 10.01], [8.276, 6.054, 12.187], [3.473, 3.371, 11.714], [10.43, 6.325, 10.725], [2.888, 2.155, 9.687], [7.199, 0.033, 12.166], [6.271, 10.09, 20.612], [1.915, 1.239, 15.206], [10.433, 5.307, 19.242], [1.202, 7.205, 23.143], [6.357, 0.553, 18.792], [9.375, 0.726, 18.36], [8.202, 5.839, 24.619], [9.952, 4.54, 24.248], [4.704, 1.956, 23.146], [4.704, 5.836, 24.615], [10.027, 0.466, 20.483], [6.254, 3.342, 18.682], [2.29, 1.265, 17.136], [3.065, 5.966, 20.572], [6.45, 9.788, 24.245], [6.455, 4.543, 24.246], [6.135, 6.035, 18.047], [6.334, 6.507, 20.218], [6.451, 8.316, 22.853], [1.296, 6.968, 20.996], [1.201, 1.954, 23.148], [0.622, 7.788, 18.281], [1.201, 8.645, 24.668], [8.2, 0.587, 24.623], [7.183, 7.351, 16.747], [9.861, 9.404, 17.626], [9.95, 9.79, 24.246], [2.953, 3.065, 22.862], [9.952, 3.066, 22.86], [8.199, 8.645, 24.665], [4.706, 3.396, 24.673], [5.21, 8.02, 16.304], [4.898, 4.927, 20.193], [4.713, 1.808, 21.068], [8.686, 6.849, 18.223], [4.699, 0.586, 24.618], [9.952, 8.316, 22.856], [2.952, 8.317, 22.856], [1.192, 9.819, 20.543], [8.202, 7.204, 23.141], [4.313, 3.077, 19.638], [8.396, 5.81, 16.041], [4.701, 7.204, 23.142], [2.953, 4.54, 24.248], [3.255, 1.388, 18.946], [1.203, 5.835, 24.616], [0.547, 5.507, 16.703], [7.956, 2.074, 18.81], [1.165, 1.842, 20.936], [1.151, 10.271, 17.482], [0.685, 3.442, 19.523], [4.016, 3.627, 17.582], [8.203, 3.397, 24.673], [7.957, 0.905, 20.715], [9.949, 5.787, 22.661], [4.627, 7.163, 21.067], [8.202, 1.953, 23.148], [2.531, 4.034, 20.195], [1.201, 3.394, 24.676], [2.944, 0.538, 22.662], [4.725, 2.274, 13.721], [2.952, 5.789, 22.662], [9.948, 0.538, 22.663], [2.839, 0.318, 20.62], [4.702, 8.644, 24.669], [6.449, 0.538, 22.662], [9.965, 7.12, 20.117], [8.203, 6.768, 21.013], [1.199, 0.585, 24.62], [6.454, 5.788, 22.658], [6.455, 3.067, 22.859], [2.95, 9.791, 24.246], [7.612, 9.279, 17.127], [7.194, 7.864, 14.708], [6.728, 1.657, 10.247], [6.606, 10.413, 14.8], [6.578, 8.382, 19.701], [9.982, 8.541, 15.719], [4.248, 5.629, 15.994], [1.591, 6.717, 17.428], [4.389, 9.677, 20.615], [9.547, 0.039, 11.657], [7.029, 9.211, 13.698], [6.253, 3.985, 15.999], [2.77, 6.244, 18.519], [0.163, 1.721, 13.247], [10.436, 7.14, 13.332], [9.451, 9.06, 19.659], [6.62, 2.288, 14.574], [3.963, 7.159, 15.56], [6.313, 0.175, 17.043], [5.512, 4.404, 17.378], [9.353, 5.347, 17.358], [4.714, 0.408, 16.7], [1.132, 2.695, 17.805], [8.811, 3.813, 17.728], [0.802, 9.74, 13.68], [2.375, 7.652, 16.194]]}, "structure_after_r2SCAN": {"cell_angstrom": [10.5, 10.5, 30.0], "elements": "O O O O O O O O O O Si O O Si O Si O Si Si Si O O Si O Si Si O O O O O O O O O Si Si Si Si O O O O Si Si Si Si O O O O O O Si O Si Si Si O Si Si O O O Si O O O O O O O Hf O O Hf O O O Hf Hf O Hf O Hf Hf Hf Hf O Hf O O Hf O O O Hf Hf Hf O O O O O O O O O O O O Hf Hf O Hf Hf O O O Hf O O Hf O O O O O Hf O O O O O O Hf O O Hf O O O O Hf O O O O O O O V O Dy V O O O O O Dy V V V V O O O O O", "tags": "00000010100110011001011100111000000101111111001101010010101110101011111111121122221111221121212211222221111222121122121111112121212212212211222211111111111111111111111111", "positions_angstrom": [[5.554, 1.892, 6.3], [6.562, 4.452, 5.792], [10.26, 9.547, 7.738], [0.335, 1.472, 8.857], [4.855, 10.169, 7.665], [3.696, 0.195, 5.324], [8.058, 3.73, 9.568], [0.95, 10.071, 5.411], [6.948, 1.293, 16.665], [6.982, 8.707, 7.766], [5.445, 3.518, 6.595], [8.726, 8.96, 13.256], [4.604, 0.817, 11.429], [2.313, 3.588, 6.228], [0.058, 5.784, 8.003], [3.698, 6.653, 9.573], [3.917, 7.174, 11.11], [0.138, 5.9, 6.389], [1.889, 1.726, 8.46], [4.688, 7.145, 12.5], [4.656, 7.613, 8.57], [2.115, 6.822, 9.223], [10.086, 8.412, 14.039], [6.857, 3.648, 11.89], [2.177, 0.62, 5.784], [10.296, 10.442, 9.066], [10.251, 4.353, 12.69], [2.44, 0.945, 12.6], [8.985, 2.273, 11.544], [8.821, 9.131, 5.707], [3.919, 3.954, 6.137], [5.776, 3.847, 8.185], [0.394, 7.495, 6.039], [2.238, 0.575, 7.393], [6.264, 9.827, 5.524], [6.048, 0.314, 10.978], [7.304, 8.705, 6.152], [3.782, 1.85, 12.364], [0.849, 5.8, 9.45], [8.984, 2.348, 20.015], [8.789, 0.101, 9.655], [6.461, 5.648, 10.238], [5.616, 8.478, 12.627], [2.929, 3.728, 10.206], [7.601, 5.665, 6.235], [6.919, 4.729, 8.989], [7.643, 2.729, 10.748], [5.634, 5.846, 12.7], [7.612, 5.646, 7.857], [3.866, 4.994, 9.639], [9.173, 5.46, 5.788], [8.473, 2.867, 14.106], [2.057, 3.175, 7.776], [10.387, 9.056, 6.195], [0.563, 9.86, 10.37], [5.102, 0.3, 6.181], [6.822, 5.276, 11.784], [5.566, 8.991, 8.531], [1.435, 4.386, 10.051], [1.315, 0.646, 13.675], [9.579, 2.895, 12.985], [7.103, 7.134, 5.698], [3.696, 7.158, 13.795], [1.957, 2.213, 5.362], [9.861, 5.879, 12.208], [1.336, 4.87, 5.878], [5.87, 9.522, 10.024], [8.23, 5.947, 12.206], [3.419, 3.336, 11.715], [10.377, 6.241, 10.708], [2.894, 2.144, 9.676], [7.067, 0.083, 12.25], [5.842, 9.711, 20.485], [1.82, 1.036, 15.117], [10.014, 4.957, 19.12], [0.722, 6.763, 23.061], [6.007, 0.167, 18.682], [9.026, 0.397, 18.349], [7.722, 5.398, 24.537], [9.472, 4.098, 24.166], [4.224, 1.514, 23.064], [4.224, 5.395, 24.533], [9.592, 0.09, 20.422], [5.854, 2.978, 18.622], [1.93, 1.022, 17.062], [2.597, 5.567, 20.494], [5.97, 9.347, 24.163], [5.975, 4.102, 24.164], [5.786, 5.652, 17.997], [5.866, 6.123, 20.146], [5.97, 7.874, 22.771], [0.827, 6.555, 20.912], [0.721, 1.512, 23.065], [0.273, 7.476, 18.197], [0.721, 8.203, 24.586], [7.72, 0.145, 24.541], [6.852, 7.029, 16.755], [9.545, 9.107, 17.541], [9.47, 9.349, 24.164], [2.473, 2.624, 22.78], [9.472, 2.624, 22.778], [7.719, 8.204, 24.583], [4.225, 2.955, 24.59], [4.912, 7.773, 16.349], [4.444, 4.557, 20.081], [4.24, 1.44, 20.984], [8.344, 6.515, 18.151], [4.218, 0.145, 24.536], [9.472, 7.874, 22.774], [2.472, 7.876, 22.774], [0.769, 9.444, 20.441], [7.721, 6.762, 23.059], [3.914, 2.706, 19.526], [8.007, 5.504, 15.999], [4.221, 6.763, 23.059], [2.473, 4.098, 24.166], [2.894, 0.998, 18.842], [0.723, 5.394, 24.534], [0.185, 5.215, 16.603], [7.561, 1.733, 18.756], [0.72, 1.454, 20.843], [0.8, 10.015, 17.356], [0.237, 3.09, 19.455], [3.638, 3.25, 17.455], [7.723, 2.955, 24.591], [7.517, 0.557, 20.677], [9.469, 5.346, 22.578], [4.146, 6.77, 20.982], [7.722, 1.512, 23.066], [2.104, 3.638, 20.094], [0.721, 2.952, 24.594], [2.464, 0.097, 22.58], [4.621, 2.13, 13.69], [2.472, 5.347, 22.58], [9.468, 0.096, 22.581], [2.412, -0.055, 20.521], [4.222, 8.203, 24.587], [5.969, 0.097, 22.58], [9.506, 6.766, 20.017], [7.749, 6.372, 20.916], [0.719, 0.144, 24.538], [5.974, 5.347, 22.576], [5.975, 2.625, 22.777], [2.47, 9.35, 24.164], [7.358, 8.951, 17.062], [6.98, 7.661, 14.707], [6.67, 1.608, 10.2], [6.472, 10.176, 14.814], [6.124, 7.986, 19.585], [9.794, 8.358, 15.614], [4.05, 5.353, 15.917], [1.241, 6.416, 17.32], [3.967, 9.311, 20.549], [9.436, -0.04, 11.638], [6.925, 8.987, 13.69], [5.939, 3.588, 15.942], [2.369, 5.878, 18.427], [0.059, 1.595, 13.21], [10.413, 6.99, 13.295], [9.023, 8.699, 19.582], [6.55, 1.978, 14.449], [3.725, 6.898, 15.528], [6.041, -0.136, 16.9], [5.141, 4.048, 17.268], [9.009, 4.987, 17.281], [4.463, 0.11, 16.556], [0.715, 2.385, 17.74], [8.453, 3.46, 17.647], [0.649, 9.617, 13.587], [2.093, 7.323, 16.102]]}, "notes_on_the_results": {"known_limit": "Where our DFT code holds a lanthanide's 4f shell in the core, it uses pslibrary's PAW files with an added f projector. That projector was set by agreement with VASP, so a repeat in VASP isn't wholly independent. "}, "run_times": ["melt and quench of 2 cells with the learned potential PET-MAD, 64 runs (170 atoms): 2,067 to 5,485 s each on 4 vCPUs (AMD EPYC, Intel Xeon).", "r²SCAN relaxation in our DFT code, 127 runs (170 atoms): 118 to 1,572 s each on 16 vCPUs (AMD EPYC, Intel Xeon).", "HSE06 single point in our DFT code, 4 runs (170 atoms): 917 to 1,765 s each on 16 vCPUs (AMD EPYC, Intel Xeon)."]}